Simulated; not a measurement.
{"fragment": "NO", "formula": "NO", "covered_by": "PF3*, 4 in the cell, or 3.6 a nm²", "face": "Mo(110)", "about": "Part of a network of reactions for the thermal atomic layer deposition of Mo on itself. The slab was cut from the crystal at rev-vdW-DF2's lattice (a = 3.149 Å), and is 6.7 Å thick, with its lowest 50% of atoms held. In rev-vdW-DF2's tests of this slab with Cl, CO and an adatom, a finer k-mesh than the energies' moved an energy of adsorption by up to 0.03 eV (1.5%), a wider cell (where the site was the same) by 0.02 eV (0.8%), and more held layers by 0.02 eV (0.9%), where the percentages are of those energies' mean size. ", "method": "Plane-wave PAW DFT in our DFT code. rev-vdW-DF2 made the structures and vibrations, from starts that learned potentials proposed, and r²SCAN+rVV10, optB88-vdW and RPBE are single points on those structures. optB88-vdW is close kin to rev-vdW-DF2, so their agreement shows little. RPBE has no dispersion, so it binds large fragments too weakly, to the slab and to each other. A star marks what is adsorbed. Energies are electronic, with no zero-point energy unless they say so. PET-MAD ran with D3 dispersion. The slab is Mo64, with its lowest 32 atoms held, in a cell of 1.12 nm² by 22.5 Å, with a dipole correction. Its k-mesh is 2×2 shifted for structures and 3×3 for energies, which are extrapolated from a Gaussian smearing of 0.2 eV. Each energy had a search for lower electronic states. rev-vdW-DF2's also tested for a magnet, and the other methods have spin only where it found one. In a bond or a structure the slab's atoms are marked (s) and the layer's (l), and z is from the slab's highest atom under the layer alone. Atoms count as bonded within 1.22 times the sum of their covalent radii plus 0.1 Å, and hollows of different stacking aren't told apart. Wavenumbers are with the slab held still, so by the reduced mass the stretch of a bond to one of its atoms is too low, by up to about half where that atom is much the lighter. The layer is held still too, so the stretch of a heavy atom's bond to one of its light atoms can be several times too low. The layer's copies are spectators, and whatever the equation names is added to them. Every structure has that same count, which stay whole on the slab but are arranged anew, and its energy is taken against the layer alone, as its own search arranged it, which needn't be the lowest way. What is added can squeeze the spectators into the rest of a small cell, which can cost more than on a wide face at this coverage. Only a metal atom that is added, bare or in a complex, may bond to spectators, and not if one of its ligands is their like. Any other bond to one counts as another species, and so as another step. Whether such a layer would form, or last at a process's temperature, isn't tested here.", "the_layer_alone_in_rev-vdW-DF2": {"copies_by_their_bonds": {"P to 2 Mo": 4}}, "known_errors": ["Against 9 binding energies of H, O and small molecules on Ru, Rh and Ir, derived from measurements, the mean absolute error was 0.33 eV (29% of the mean size) in rev-vdW-DF2, 0.49 (43%) in r²SCAN+rVV10, 0.33 (29%) in optB88-vdW and 0.29 (25%) in RPBE. In rev-vdW-DF2, all of them were too strong. RPBE's error is mostly that of NH₃ and two alkanes, which it binds too weakly or not at all. In rev-vdW-DF2, 7 differences between them of over 0.2 eV (0.61 on average) were 25% off, and 100% had the right sign. So rev-vdW-DF2 missed our pass mark (0.2 eV and 25%, with differences under 50% off and 85% right in sign). Trends between faces are barely tested. No measured case had a halogen, a precursor or a large ligand, or was on Mo or a compound.", "That check is of clean faces. Among spectators only two values were checked, water's binding among O on Ru and CO's barrier to burning among O on Rh (with 0.44 of a layer, against the measured 0.5), and the mean absolute error was 0.18 eV (20% of the mean size) in rev-vdW-DF2, 0.33 (37%) in r²SCAN+rVV10, 0.18 (21%) in optB88-vdW and 0.27 (30%) in RPBE. These are too few for a pass.", "A lower arrangement may exist. A fragment that is no step's reactant has seldom had such a start.", "Of 161 random states and tops on covered faces, a search twice as long from another seed found one lower by over 0.1 eV for 29 (18%), by 1.12 eV at most, and only a higher one for 25. It found one for 1 of the 2 that had none.", "In 14 random cases with no spin in the narrower cells, VASP's r²SCAN+rVV10 gave the saddles' heights over their two ends within 0.008 eV of this program's on average (1.0% of their mean size), and 0.04 eV at worst."], "search": "The learned potential PET-MAD relaxed 72 starts, and then 32 changes to the lowest. Some were set aside, as it broke up (5 starts). Another learned potential relaxed the lowest again. DFT relaxed 5 of the proposed structures.", "reaction": "NO(g) → NO*", "its_energy_eV": {"covered": {"rev-vdW-DF2": -3.79, "r²SCAN+rVV10": -3.83, "optB88-vdW": -3.79, "RPBE": -3.09, "range": "0.74 eV, 20% of their mean size (0.04 eV without RPBE)", "signs": "agree"}, "clean": {"rev-vdW-DF2": -3.82, "r²SCAN+rVV10": -3.96, "optB88-vdW": -3.8, "RPBE": -2.97}}, "rise_from_the_clean_face_eV": {"rev-vdW-DF2": 0.04, "r²SCAN+rVV10": 0.14, "optB88-vdW": 0.01, "RPBE": -0.12, "range": "0.26 eV, of values near zero (0.13 eV without RPBE)", "signs": "differ, but only by RPBE's"}, "in_rev-vdW-DF2": {"bonded": "N to 3 Mo; O to 2 Mo", "bonded_on_the_clean_face": "N to 3 Mo; O to 2 Mo", "bonds_to_the_slab_Å": {"N1–Mo(s)": [1.98, 2.13, 2.25], "O2–Mo(s)": [2.04, 2.27]}, "own_bonds_Å": {"N1–O2": 1.48}, "bader_charge_e": -1.38, "bader_charges_e": {"N1": -0.71, "O2": -0.67}, "work_function_eV": {"the_layer_alone": 5.43, "with_it": 5.69}, "wavenumbers_cm-1": "193 244 347 398 535 641", "to_the_nearest_spectators_Å": ["O2–F(l) 3.30", "N1–F(l) 3.40", "N1–F(l) 3.99"], "structure_Å": "N1 0.00 0.00 1.23; O2 -0.49 1.34 1.60; Mo(s) 1.58 -0.82 0.06; Mo(s) 0.69 1.75 -0.01; Mo(s) -1.22 -0.91 -0.03; Mo(s) -2.07 1.76 0.03; F(l) -3.22 0.34 3.17; F(l) 2.64 0.82 3.21; F(l) -0.66 -3.77 2.36"}, "run_times": ["a search for a fragment's layers with the learned potential PET-MAD (100 atoms): 1,724 s on 16 vCPUs (AMD EPYC).", "anneals by molecular dynamics, and relaxations with a learned potential, and not DFT (80 atoms): 136 s on one shared H100.", "relaxations with a learned potential, and not DFT, 2 runs (80 to 82 atoms): 2 s each on one shared H100.", "rev-vdW-DF2 relaxation of a slab in our DFT code, 9 runs (80 to 82 atoms): 107 to 225 s each on 16 vCPUs (AMD EPYC, Intel Xeon).", "rev-vdW-DF2 single point on a slab in our DFT code, with a search for lower electronic states, 3 runs (80 to 82 atoms): 33 to 878 s each on 16 vCPUs (AMD EPYC, Intel Xeon).", "a search for a fragment's poses with the learned potential PET-MAD (66 atoms): 90 s on 16 vCPUs (AMD EPYC).", "a search for a fragment's poses among spectators with the learned potential PET-MAD (82 atoms): 338 s on 16 vCPUs (Intel Xeon).", "r²SCAN+rVV10 single point on a slab in our DFT code, with a search for lower electronic states, 2 runs (80 to 82 atoms): 118 to 198 s each on 16 vCPUs (AMD EPYC).", "optB88-vdW single point on a slab in our DFT code, with a search for lower electronic states, 2 runs (80 to 82 atoms): 39 to 78 s each on 16 vCPUs (AMD EPYC).", "RPBE single point on a slab in our DFT code, with a search for lower electronic states, 2 runs (80 to 82 atoms): 34 to 58 s each on 16 vCPUs (AMD EPYC).", "rev-vdW-DF2 force constants of an adsorbate by finite differences in our DFT code (82 atoms): 249 s on 16 vCPUs (AMD EPYC)."]}